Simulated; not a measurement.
{"formula": "Ba2Sb2O5", "space_group": "P2_1/c", "property": "elastic stiffness", "method": {"name": "r²SCAN, from the stresses under strains of about 1% with the atoms relaxed, at 0 K", "program": "dft", "known_error": "In our tests of r²SCAN on semiconductors and insulators without moments, the bulk modulus was typically 6% from the measured one (167 crystals), and the shear modulus 4%, mostly too high (57)."}, "notes": ["The constants are the independent ones, in Voigt's notation, with x along a and y in the plane of a and b.", "The first three moduli are a polycrystal's, as Hill's means of Reuss's and Voigt's bounds, and they give the sound speeds and the Debye temperature. The hydrostatic bulk modulus is a single crystal's, in the limit of zero pressure. The minimum conductivity is Cahill's estimate of what vibrations alone would carry in the same solid fully disordered, at high temperature, and isn't the crystal's.", "An elastically stable crystal can still have unstable vibrations.", "The values leave out spin–orbit coupling.", "The remaining notes are on the crystal's structure and ground state.", "The gap in r²SCAN is typically 20 to 30% too narrow, by our tests."], "caution": "Some of these results are doubtful; see the notes after them.", "structure": {"cell": {"a": 7.213, "b": 7.579, "c": 5.968, "beta": 95.42}, "sites": [["Ba", "4e", 0.3572, 0.0764, 0.2391], ["Sb", "4e", 0.1365, 0.6149, 0.242], ["O", "2a", 0, 0, 0], ["O", "4e", 0.3087, 0.0808, 0.7179], ["O", "4e", 0.3145, 0.7409, 0.4568]], "relaxed_in": "r²SCAN", "starting_structure": "a guess, made by putting other elements into another crystal's structure, and relaxing or resizing it with learned potentials"}, "values": {"bulk_modulus_GPa": 49.3, "shear_modulus_GPa": 27.3, "young_modulus_GPa": 69.2, "poisson_ratio": 0.27, "elastically_stable": true, "elastic_constants_GPa": {"C11": 124, "C12": 41.8, "C13": 19.9, "C22": 133, "C23": 34.8, "C33": 67.4, "C44": 32.9, "C55": 23.1, "C66": 19.7, "C15": -9.4, "C25": -11.9, "C35": -17.2, "C46": -8.1}, "density_g_per_cm3": 6.12, "hydrostatic_bulk_modulus_GPa": 41.2, "bulk_modulus_bounds_GPa": [41.2, 57.5], "shear_modulus_bounds_GPa": [24.3, 30.3], "universal_anisotropy_index": 1.6, "bulk_over_shear_modulus": 1.81, "young_moduli_along_x_y_z_GPa": [109, 106, 49.0], "linear_compressibilities_along_x_y_z_per_TPa": [5.7, 3.06, 15.5], "longitudinal_sound_speed_km_per_s": 3.74, "transverse_sound_speed_km_per_s": 2.11, "mean_sound_speed_km_per_s": 2.35, "debye_temperature_K": 267, "minimum_lattice_thermal_conductivity_W_per_m_K": 0.64}, "ground_state": {"method": "r²SCAN", "program": "dft", "energy_above_hull_meV_per_atom": 52, "magnetic_order": "none"}, "notes_on_the_results": {"notes": ["The crystal is so anisotropic that its polycrystal's bulk modulus, and what follows from that, is only a rough guide.", "The remaining notes are on the crystal's structure and ground state.", "The crystal lies 52 meV per atom above another structure of this formula, one from the Materials Project in space group Pnma."]}, "run_times": {"this_property": ["r²SCAN relaxation in a fixed cell for the elastic constants, 9 runs (18 atoms, 60 k-points): from 8 s (5 steps) to 49 s (6 steps) on 16 vCPUs, summing to 3.5 min."]}}